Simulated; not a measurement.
{"formula": "SrAlIO6", "space_group": "P-31c", "property": "electric field gradients and quadrupole couplings", "method": {"name": "r²SCAN", "program": "dft", "known_error": "In our tests on 74 crystals, 83 quadrupole couplings of various elements lay typically 10% from the measured ones, and within 25% four times in five, though small ones can be far off."}, "notes": ["The gradients are for atoms at rest. Vzz is the tensor's principal value of largest size. A coupling is the size of eQVzz/h, for the isotope's tabulated quadrupole moment Q (Stone, IAEA, INDC(NDS)-0833, 2021).", "Spin–orbit coupling is left out, which can move the gradients at and beside I. In our tests it moved some heavy elements' by next to nothing, and Bi's in Bi₂Se₃ by over half.", "The remaining notes are on the crystal's structure and ground state.", "The gap in r²SCAN is typically 20 to 30% too narrow, by our tests."], "values": {"sites": {"Sr": {"Vzz_1e21_V_per_m2": -6.32, "asymmetry": 0.0, "isotope": "87Sr", "quadrupole_coupling_size_MHz": 46.6, "highest_NQR_line_MHz": 7.77}, "Al": {"Vzz_1e21_V_per_m2": 0.45, "asymmetry": 0.0, "isotope": "27Al", "quadrupole_coupling_size_MHz": 1.58, "highest_NQR_line_MHz": 0.474}, "I": {"Vzz_1e21_V_per_m2": 1.29, "asymmetry": 0.0, "Vzz_axis": "along c", "isotope": "127I", "quadrupole_coupling_size_MHz": 21.5, "highest_NQR_line_MHz": 6.45}, "O": {"Vzz_1e21_V_per_m2": 13.7, "asymmetry": 0.22, "isotope": "17O", "quadrupole_coupling_size_MHz": 8.49, "highest_NQR_line_MHz": 2.52}}}, "structure": {"cell": {"a": 5.035, "c": 10.849}, "sites": [["Sr", "2b", 0, 0, 0], ["Al", "2c", "1/3", "2/3", 0.25], ["I", "2d", "2/3", "1/3", 0.25], ["O", "12i", 0.0043, 0.3825, 0.6523]], "relaxed_in": "r²SCAN", "starting_structure": "a calculated one from the Alexandria database"}, "ground_state": {"method": "r²SCAN", "program": "dft", "energy_above_hull_meV_per_atom": 0, "magnetic_order": "none"}, "notes_on_the_results": {"notes": ["By Löwdin's projections, I's p orbital along the axis of Vzz holds 0.82 electrons, and the two across it 0.82 each on average. These counts move charge from anions to cations, so they compare only between sites with like neighbours, and to about 0.03 electron. In our tests an imbalance of under 0.2 electron followed the gradient poorly."]}, "run_times": {"this_property": ["r²SCAN single point with electric field gradients (18 atoms, 256 k-points): 15 s on 4 vCPUs (Intel Xeon).", "r²SCAN single point (18 atoms, 256 k-points): 22 s on 4 vCPUs (Intel Xeon).", "Together these used 2.5 vCPU-minutes."]}}